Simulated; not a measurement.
{"formula": "Zr3CrAl3Ge2", "space_group": "P-62m", "property": "relaxed structure and formation energy", "method": {"name": "r²SCAN", "program": "dft", "known_error": "On magnetic metals in our tests, it missed measured formation enthalpies by 0.08 eV per atom and volumes by 2% on average. Its competing phases and elements may have used any of our builds. Put on one zero, their energies agreed within 0.13 meV per atom in nine of ten, but about one magnetic run in fifty ended in another state."}, "notes": ["A learned potential took the relaxation's first steps, and DFT finished it. No distortion of lower symmetry was looked for, except any that an order of spins or orbitals brings, so the crystal may be unstable against one.", "The hull is built from a list of measured and predicted phases of these elements, in the same method. Most of those were relaxed by a learned potential and then loosely by DFT, which in a few left the potential's cell as it was.", "In our tests the cohesive energies of 22 transition metals missed by 0.4 eV per atom on average, and a compound carries its elements' errors in proportion.", "The states at the Fermi level are averaged over about 0.1 eV.", "Our list of phases has no other structure of this formula, so none was compared.", "r²SCAN puts the magnetic metals Cr, Fe and Co too low in energy beside many of their compounds, so one that has been made can seem unstable, most of all where that element is among its competing phases. In our tests, the formation energies of CoSb, Co₂P, Zr₂Co, HfCo₂, FeGe, FeSi and Cr₃Si lay about 0.1 to 0.2 eV per atom above measured ones, but those of Pt's alloys with Cr or Fe (CrPt₃, FePt, FePt₃ and Fe₃Pt) lay about as far below.", "r²SCAN can give a metal moments that are too large, or that the real one lacks, and can choose the wrong order."], "values": {"formation_energy_eV_per_atom": -0.542, "energy_above_hull_meV_per_atom": 102, "cohesive_energy_eV_per_atom": 4.89, "band_gap_eV": 0.0, "states_at_fermi_level_per_eV_per_atom": 0.6, "unenhanced_sommerfeld_coefficient_mJ_per_K2_per_mol_of_atoms": 1.42, "density_g_per_cm3": 5.83, "volume_Å3_per_atom": 17.45, "magnetic_order": "antiferromagnetic", "kind_of_order_is_decided_in_this_method": true, "net_moment_μB_per_formula_unit": 0.0, "dimensions_of_bonding": 3, "is_polar": false, "nearest_neighbours_Å": {"Cr–Al": 2.57, "Al–Ge": 2.61, "Zr–Cr": 2.81}, "neighbours": {"Zr": "1 Cr at 2.81 Å, 4 Ge at 2.85 Å, 6 Al (2 at 3.07 and 4 at 3.17 Å) and 4 Zr at 3.47 Å", "Cr": "6 Al at 2.57 Å and 3 Zr at 2.81 Å", "Al": "2 Cr at 2.57 Å, 2 Ge at 2.61 Å, 2 Al at 2.73 Å and 6 Zr (2 at 3.07 and 4 at 3.17 Å)", "Ge": "3 Al at 2.61 Å and 6 Zr at 2.85 Å"}, "shortest_distances_of_other_pairs_Å": {"Ge–Ge": 3.86}, "lowest_mixture_of_other_formulas": [{"formula": "Zr5Ge4", "space_group": "P4_12_12", "share_of_atoms": 0.333, "formation_energy_eV_per_atom": -0.921, "structure_is_from": "the Materials Project"}, {"formula": "ZrAl3", "space_group": "I4/mmm", "share_of_atoms": 0.296, "formation_energy_eV_per_atom": -0.525, "structure_is_from": "the Materials Project"}, {"formula": "CrAl", "space_group": "Pm-3m", "share_of_atoms": 0.222, "formation_energy_eV_per_atom": -0.232, "structure_is_by_analogy": true}, {"formula": "ZrGe", "space_group": "Pnma", "share_of_atoms": 0.148, "formation_energy_eV_per_atom": -0.875, "structure_is_from": "the Materials Project"}], "energy_above_that_mixture_meV_per_atom": 102}, "structure": {"cell": {"a": 6.684, "c": 4.059}, "sites": [["Zr", "3f", 0.4198, 0, 0], ["Cr", "1a", 0, 0, 0], ["Al", "3g", 0.764, 0, 0.5], ["Ge", "2d", "1/3", "2/3", 0.5]], "relaxed_in": "r²SCAN", "before_relaxation": {"source": "a calculated one from the Alexandria database", "space_group": "P-62m", "cell": {"a": 6.696, "c": 4.067}, "sites": [["Zr", "3f", 0.4067, 0, 0], ["Cr", "1a", 0, 0, 0], ["Al", "3g", 0.7687, 0, 0.5], ["Ge", "2d", "1/3", "2/3", 0.5]]}}, "notes_on_the_results": {"notes": ["The formation energy is relative to ω-Zr (lower in r²SCAN than its usual form), antiferromagnetic bcc Cr, fcc Al and diamond Ge."]}, "run_times": {"relaxation_and_ground_state": ["The learned potential PET-OMat, first guess at the structure, which DFT may not use (9 atoms): 12 s on 4 vCPUs (AMD EPYC).", "r²SCAN single point, 10 runs: from 14 s (9 atoms, 243 k-points, light settings) to 88 s (9 atoms, 768 k-points, spin-polarised) on 4 vCPUs (Intel Xeon), summing to 5.7 min.", "r²SCAN single point, 5 runs (18 atoms, spin-polarised): from 18 s (180 k-points, light settings) to 46 s (384 k-points) on 16 vCPUs (Intel Xeon), summing to 2.1 min.", "r²SCAN relaxation, 2 runs (spin-polarised): 23 s (18 atoms, 180 k-points, 5 steps) and 30 s (9 atoms, 324 k-points, 8 steps) on 16 vCPUs (Intel Xeon).", "r²SCAN single point (9 atoms, 200 k-points, spin-polarised, light settings): 35 s on 4 vCPUs (Intel Xeon).", "r²SCAN single point with band energies (18 atoms, 384 k-points, bands at 78 k-points, spin-polarised): 57 s on 16 vCPUs (Intel Xeon).", "Together these used 89 vCPU-minutes."]}}